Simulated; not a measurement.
{"formula": "Ag2Pt2O7", "space_group": "Fd-3m", "property": "relaxed structure and formation energy", "method": {"name": "r²SCAN", "program": "our DFT code", "known_error": "On oxides and halides in our tests, it missed measured formation enthalpies by 0.07 eV per atom and volumes by 1% on average. Its competing phases and elements may have used any of our builds. Put on one zero, their energies agreed within 0.13 meV per atom in nine of ten, but about one magnetic run in fifty ended in another state."}, "notes": ["A learned potential took the relaxation's first steps, and DFT finished it. No distortion of lower symmetry was looked for, except any that an order of spins or orbitals brings, so the crystal may be unstable against one.", "The values with spin–orbit coupling rest on a further run, with no atom moved and the spins started along c. All the others leave it out. In our tests on six compounds, our DFT code and VASP differed by 0.01 eV per atom on average in the coupling's effect on the formation energy.", "The hull is built from a list of measured and predicted phases of these elements, in the same method. Most of those were relaxed by a learned potential and then loosely by DFT, which in a few left the potential's cell as it was.", "In our tests the cohesive energies of 22 transition metals missed by 0.4 eV per atom on average, and a compound carries its elements' errors in proportion.", "The states at the Fermi level are averaged over about 0.1 eV.", "A label such as O1 counts that element's sites, in the structure's order.", "The formation energy is relative to fcc Ag, fcc Pt and O₂ molecules.", "Our list of phases has no other structure of this formula, so none was compared.", "Without a U, r²SCAN can turn an insulating oxide or halide with moments into a metal.", "r²SCAN can give a metal moments that are too large, or that the real one lacks, and can choose the wrong order."], "structure": {"origin_choice": 2, "cell": {"a": 10.053}, "sites": [["Ag", "16c", 0, 0, 0], ["Pt", "16d", 0.5, 0.5, 0.5], ["O", "8a", 0.125, 0.125, 0.125], ["O", "48f", 0.4179, 0.125, 0.125]], "relaxed_in": "r²SCAN", "before_relaxation": {"source": "a calculated one from the Alexandria database", "space_group": "Fd-3m", "origin_choice": 2, "cell": {"a": 10.198}, "sites": [["Ag", "16c", 0, 0, 0], ["Pt", "16d", 0.5, 0.5, 0.5], ["O", "8a", 0.125, 0.125, 0.125], ["O", "48f", 0.417, 0.125, 0.125]]}}, "values": {"formation_energy_eV_per_atom": -0.411, "energy_above_hull_meV_per_atom": 12, "cohesive_energy_eV_per_atom": 3.77, "band_gap_eV": 0.0, "states_at_fermi_level_per_eV_per_atom": 0.28, "unenhanced_sommerfeld_coefficient_mJ_per_K2_per_mol_of_atoms": 0.66, "density_g_per_cm3": 9.39, "volume_Å3_per_atom": 11.55, "magnetic_order": "ferromagnetic", "kind_of_order_is_decided_in_this_method": true, "net_moment_μB_per_formula_unit": 1.02, "formation_energy_with_spin_orbit_eV_per_atom": -0.429, "band_gap_with_spin_orbit_eV": 0.0, "states_at_fermi_level_with_spin_orbit_per_eV_per_atom": 0.33, "dimensions_of_bonding": 3, "is_polar": false, "nearest_neighbours_Å": {"Pt–O": 1.96, "Ag–O": 2.18}, "neighbours": {"Ag": "8 O (2 at 2.18 and 6 at 2.45 Å, the nearest two 180° apart)", "Pt": "6 O at 1.96 Å [PtO₆ octahedron, angles 83 to 97°]", "O1": "4 Ag at 2.18 Å", "O2": "2 Pt at 1.96 Å (130° apart) and 2 Ag at 2.45 Å"}, "shortest_distances_of_other_pairs_Å": {"Ag–Ag": 3.55, "Ag–Pt": 3.55, "Pt–Pt": 3.55}, "lowest_mixture_of_other_formulas": [{"formula": "AgPtO3", "space_group": "Cmmm", "share_of_atoms": 0.909, "formation_energy_eV_per_atom": -0.463, "structure_is_from": "our own calculations"}, {"formula": "O2", "space_group": "C2/m", "share_of_atoms": 0.091, "formation_energy_eV_per_atom": -0.028, "structure_is_from": "the Materials Project"}], "energy_above_that_mixture_meV_per_atom": 12}, "notes_on_the_results": {"notes": ["Through its 8 O, Ag shares edges with 6 Ag and 6 Pt. Through its 6 O, Pt shares edges with 6 Ag, and corners with 6 Pt (Pt–O–Pt 130°).", "The relaxed crystal is itself among the listed phases, one from Alexandria."]}, "run_times": {"relaxation_and_ground_state": ["The learned potential PET-MAD, first guess at the structure, which DFT may not use (22 atoms): 13 s on 4 vCPUs (AMD EPYC).", "Our DFT code, r²SCAN single point, 6 runs (22 atoms): from 7 s (5×5×5 k-mesh, light settings) to 16 s (7×7×7 k-mesh) on 4 vCPUs (AMD EPYC), summing to 70 s.", "Our DFT code, r²SCAN single point, 6 runs (spin-polarised): from 9 s (22 atoms, 5×5×5 k-mesh, light settings) to 21 s (44 atoms, 64 k-points, light settings) on 16 vCPUs (AMD EPYC), summing to 77 s.", "Our DFT code, r²SCAN relaxation, 2 runs (22 atoms, 6×6×6 k-mesh): 9 s (4 steps) and 14 s (spin-polarised, 5 steps) on 16 vCPUs (AMD EPYC).", "Our DFT code, r²SCAN single point with band energies (22 atoms, 7×7×7 k-mesh, bands at 45 k-points, spin-polarised): 15 s on 16 vCPUs (AMD EPYC).", "Our DFT code, r²SCAN single point with density of states (22 atoms, 4×4×4 k-mesh, 8×8×8 k-mesh for the density of states, spin-polarised): 8 s on 16 vCPUs (AMD EPYC).", "Our DFT code, r²SCAN+SOC single point with density of states (22 atoms, 4×4×4 k-mesh, 8×8×8 k-mesh for the density of states): 44 s on 16 vCPUs (AMD EPYC).", "Together these used 50 vCPU-minutes."]}}